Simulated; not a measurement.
{"formula": "Gd5Bi3", "space_group": "Pnma", "property": "magnetic ground state among collinear orders", "method": {"name": "r²SCAN+rVV10", "program": "dft", "known_error": "On compounds whose moments are Gd's in our tests, it told rightly whether a magnet has a net moment or is an antiferromagnet in 74 of 88, and gave a net moment to 14 of the 68 antiferromagnets. Its competing phases and elements may have used any of our builds. Put on one zero, their energies agreed within 0.13 meV per atom in nine of ten, but about one magnetic run in fifty ended in another state."}, "notes": ["The moments are spins alone, and a site's is that within a sphere whose radius is about 0.4 of its atom's shortest bond.", "A label such as Gd1 counts that element's sites, in the structure's order.", "The values with spin–orbit coupling rest on a further run, with no atom moved and the spins started along c. All the others leave it out."], "caution": "Some of these results are doubtful; see the notes after them.", "structure": {"cell": {"a": 8.213, "b": 9.538, "c": 12.251}, "sites": [["Gd", "4c", 0.029, 0.25, 0.0101], ["Gd", "4c", 0.1811, 0.25, 0.2702], ["Gd", "4c", 0.3609, 0.25, 0.7948], ["Gd", "8d", 0.1968, 0.0596, 0.5591], ["Bi", "4c", 0.4163, 0.25, 0.0471], ["Bi", "8d", 0.0728, 0.0055, 0.8268]], "relaxed_in": "r²SCAN+rVV10", "starting_structure": "a calculated one from the Open Quantum Materials Database"}, "values": {"magnetic_order": "antiferromagnetic", "kind_of_order_is_decided_in_this_method": false, "net_moment_μB_per_formula_unit": 0.0, "site_moments_μB": {"Gd1": [7.49, -7.49], "Gd2": [7.29, -7.29], "Gd3": [7.36, -7.36], "Gd4": [7.38, -7.38], "Bi1": [0.1, -0.1], "Bi2": [0.04, -0.04]}, "with_spin_orbit": {"sizes_of_spin_moments_μB": {"Gd": {"from": 7.27, "to": 7.47}}}, "without_it_on_the_same_k_points": {"sizes_of_spin_moments_μB": {"Gd": {"from": 7.29, "to": 7.49}}}, "list_of_orders": [{"order": "parallel spins", "energy_meV_per_magnetic_atom": 0}, {"order": "the ground state's order (spins opposed in none of the Gd1–Gd2 pairs at 3.44 Å, all of the Gd3–Gd4 pairs at 3.62 Å, none of the Gd1–Gd4 pairs at 3.67 Å and none of the Gd1–Gd3 pairs at 3.76 Å)", "energy_meV_per_magnetic_atom": 9.8}, {"order": "spins opposed in all of the Gd1–Gd2 pairs at 3.44 Å, none of the Gd3–Gd4 pairs at 3.62 Å, none of the Gd1–Gd4 pairs at 3.67 Å and none of the Gd1–Gd3 pairs at 3.76 Å", "energy_meV_per_magnetic_atom": 31}]}, "ground_state": {"method": "r²SCAN+rVV10", "program": "dft", "energy_above_hull_meV_per_atom": 7}, "notes_on_the_results": {"notes": ["By their coarse meshes of k-points, the list's energies can be several meV off.", "Another structure of this formula, one built by analogy with a form of Tb₅Bi₃, in space group P6_3/mcm, lies 7 meV per atom below the crystal.", "The magnetic order is undecided, since the lowest states are too close to rank with confidence. One of them has a net moment of 40.7 μB per formula unit, and the values are for another. Spins are parallel out to 3.63 Å, and opposed in all of the Gd3–Gd4 pairs at 3.67 Å and in none of the Gd4–Gd4 pairs at 3.72 Å.", "This is the lowest state found from 30 collinear starts. The list's distances and energies, per Gd, are from rougher runs with fewer k-points, on the structure relaxed from parallel spins. With the two compared states relaxed and with the full k-points, this state lies 3.1 meV per Gd below parallel spins. The list leaves out further states, from +38 up.", "This order ends lower than in the list, after a relaxation that shifts atoms by up to 0.12 Å.", "r²SCAN+rVV10 can choose the wrong magnetic order in a metal."]}}